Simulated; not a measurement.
{"formula": "C16H14N4O2S", "space_group": "P-1", "property": "band gap", "method": {"name": "HSE06, without phonons or spin–orbit coupling, but for the values that name the coupling", "program": "dft", "known_error": ""}, "notes": ["Coordinates of k are in the reciprocal axes of the conventional cell."], "caution": "The crystal's structure or ground state is in some doubt; see the notes after the results.", "structure": {"cell": {"a": 6.71, "b": 7.667, "c": 14.021, "alpha": 97.39, "beta": 101.31, "gamma": 98.54}, "sites": [["C", "2i", 0.1147, 0.2066, 0.474], ["C", "2i", 0.1191, 0.8916, 0.1704], ["C", "2i", 0.2008, 0.3486, 0.3333], ["C", "2i", 0.1929, 0.3672, 0.4326], ["C", "2i", 0.2594, 0.5478, 0.0448], ["C", "2i", 0.2734, 0.4955, 0.2936], ["C", "2i", 0.2565, 0.5362, 0.4908], ["C", "2i", 0.2512, 0.5144, 0.8673], ["C", "2i", 0.265, 0.6269, 0.9563], ["C", "2i", 0.2797, 0.6248, 0.1418], ["C", "2i", 0.2582, 0.5848, 0.7817], ["C", "2i", 0.2886, 0.8116, 0.9571], ["C", "2i", 0.2806, 0.7685, 0.7829], ["C", "2i", 0.2965, 0.8813, 0.871], ["C", "2i", 0.3323, 0.6836, 0.4522], ["C", "2i", 0.3437, 0.6627, 0.3537], ["H", "2i", 0.035, 0.8632, 0.5709], ["H", "2i", 0.023, 0.8283, 0.0988], ["H", "2i", 0.0282, 0.8771, 0.2266], ["H", "2i", 0.0994, 0.2417, 0.5497], ["H", "2i", 0.1462, 0.2207, 0.286], ["H", "2i", 0.1727, 0.0318, 0.1683], ["H", "2i", 0.2201, 0.1108, 0.4725], ["H", "2i", 0.2397, 0.372, 0.8664], ["H", "2i", 0.2487, 0.5524, 0.5679], ["H", "2i", 0.2479, 0.4941, 0.7141], ["H", "2i", 0.3034, 0.9026, 0.0249], ["H", "2i", 0.2878, 0.8236, 0.716], ["H", "2i", 0.3163, 1.0249, 0.8732], ["H", "2i", 0.3853, 0.8132, 0.4985], ["O", "2i", 0.3469, 0.1845, 0.7099], ["O", "2i", 0.4208, 1.0064, 0.3508], ["N", "2i", 0.2419, 0.3282, 0.1307], ["N", "2i", 0.2348, 0.3668, 0.043], ["N", "2i", 0.2679, 0.4843, 0.1927], ["N", "2i", 0.2995, 0.8001, 0.1887], ["S", "2i", 0.4499, 0.8394, 0.3011]], "relaxed_in": "r²SCAN+rVV10", "starting_structure": "a measured one from the Crystallography Open Database"}, "values": {"band_gap_eV": 3.57, "gap_type": "indirect, but nearly direct", "valence_top_at": "zone-boundary point k = (0.5, 0, 0)", "conduction_bottom_at": "zone-boundary point k = (0.5, 0, −0.5)", "least_direct_gap_eV": 3.59, "least_direct_gap_at": "zone-boundary point k = (0.5, 0, −0.5)", "band_gap_with_spin_orbit_eV": 3.57}, "ground_state": {"method": "r²SCAN+rVV10", "program": "dft", "energy_above_hull_meV_per_atom": 274, "band_gap_eV": 2.87, "magnetic_order": "none"}, "notes_on_the_results": {"notes": ["At their nearest, the two edges' k-points lie 0.23 Å⁻¹ apart.", "Spin–orbit coupling doesn't change the gap in r²SCAN on this structure, and so is taken not to change HSE06's.", "The remaining notes are on the crystal's structure and ground state.", "Its volume ends 7% smaller and its cell's a ends 6% shorter than in the measured structure from which it began. The calculation leaves out thermal and zero-point expansion."]}, "run_times": {"this_property": ["HSE06 single point with band energies (74 atoms, 18 k-points, bands at 6 k-points): 78 s on 32 vCPUs (Intel Xeon).", "r²SCAN single point, 2 runs (74 atoms): 15 s (18 k-points) and 40 s (72 k-points) on 16 vCPUs (Intel Xeon).", "r²SCAN single point with band energies, 3 runs (74 atoms, 18 k-points): from 26 s (bands at 15 k-points) to 86 s (bands at 45 k-points) on 16 vCPUs (Intel Xeon), summing to 3.1 min.", "r²SCAN+SOC single point with band energies (74 atoms, 18 k-points, with a search for the band edges over many further k-points): 58 s on 16 vCPUs (Intel Xeon).", "Together these used 2.0 vCPU-hours.", "Of these, the runs added for a study of the band edges with spin–orbit coupling (methods run: r²SCAN, r²SCAN+SOC) used 80 vCPU-minutes.", "A calculation may also rest on runs that weren't added for it."]}}